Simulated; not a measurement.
{"formula": "Cs4SrPb3F12", "space_group": "Im-3m", "property": "band gap", "method": {"name": "HSE06, without phonons or spin–orbit coupling, but for the values that name the coupling", "program": "dft", "known_error": "In our tests on ten halides of Tl or Pb, HSE06 without spin–orbit coupling missed the measured gap by 0.3 eV on average, either way."}, "notes": ["Whether the gap is direct is left open, since the calculated cell is nearly 4 copies of a smaller one, whose bands it folds together.", "The change that spin–orbit coupling makes to the gap is from HSE06 made self-consistent with it.", "In our tests on five halides of Tl or Pb, HSE06's gap with the coupling was 0.4 to 1.0 eV narrower than the measured one."], "structure": {"cell": {"a": 9.635}, "sites": [["Cs", "8c", 0.25, 0.25, 0.25], ["Sr", "2a", 0, 0, 0], ["Pb", "6b", 0, 0.5, 0.5], ["F", "12d", 0.25, 0, 0.5], ["F", "12e", 0.2476, 0, 0]], "relaxed_in": "r²SCAN", "starting_structure": "a calculated one from the Alexandria database"}, "values": {"band_gap_eV": 4.59, "gap_type": null, "least_direct_gap_eV": null, "band_gap_with_spin_orbit_eV": 3.68}, "ground_state": {"method": "r²SCAN", "program": "dft", "energy_above_hull_meV_per_atom": 16, "band_gap_eV": 3.91, "band_gap_with_spin_orbit_eV": 2.99, "magnetic_order": "none"}, "run_times": {"this_property": ["HSE06 single point with band energies (20 atoms, 3×3×3 k-mesh, bands at 2 k-points): 30 s on 16 vCPUs (Intel Xeon).", "HSE06 single point (20 atoms, 2×2×2 k-mesh): 14 s on 16 vCPUs (Intel Xeon).", "HSE06+SOC single point (20 atoms, 2×2×2 k-mesh): 60 s on 16 vCPUs (Intel Xeon).", "Together these used 28 vCPU-minutes."]}}